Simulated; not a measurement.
{"formula": "PrNi4Cd", "space_group": "F-43m", "property": "electric field gradients and quadrupole couplings", "method": {"name": "r²SCAN", "program": "our DFT code", "known_error": "In our tests on 74 crystals, none a known magnet or with a U, 83 quadrupole couplings lay typically 10% from the measured ones, but small ones can be far off, and in four salts with nearly degenerate d orbitals Fe's Mössbauer splittings were mostly 1.6 to 3 times too large."}, "notes": ["The gradients are for atoms at rest. Vzz is the tensor's principal value of largest size. A coupling is the size of eQVzz/h, for the isotope's tabulated quadrupole moment Q (Stone, IAEA, INDC(NDS)-0833, 2021).", "The gradient at Ni is less sure than the known error says. In our repeats of gradients over 0.3 × 10²¹ V/m² that passed our other checks, our DFT code's and VASP's sizes differed by over a quarter at 17 of 48 sites of Ni and 12 of 44 of Ir, against 4% of all others.", "The gradients are those of the magnetic state, whose order, uneven filling of the orbitals or slight distortion can give a site a gradient or an asymmetry that the structure's symmetry forbids. Where it makes a site's atoms differ, the largest is given. An NQR line leaves out the hyperfine field of that order, which would split it.", "In our tests on five metals of lanthanides with 4f in the core, each relaxed in both codes, our DFT code's and VASP's gradients at atoms other than the lanthanide and Pt differed by up to a quarter, and small ones and their asymmetries by more.", "Any hyperfine field from the 4f moments of Pr is left out.", "The remaining notes are on the crystal's structure and ground state.", "Pr is calculated as trivalent, with its 4f electrons held in the core, so their moment and levels are left out. Its PAW file is pslibrary's, regenerated with an added f projector that was set by agreement with VASP."], "caution": "The crystal's structure or ground state is in some doubt; see the notes after the results.", "structure": {"cell": {"a": 7.092}, "sites": [["Pr", "4a", 0, 0, 0], ["Ni", "16e", 0.6232, 0.6232, 0.6232], ["Cd", "4c", 0.25, 0.25, 0.25]], "relaxed_in": "r²SCAN", "starting_structure": "a calculated one from the Materials Project"}, "values": {"sites": {"Pr": {"Vzz_1e21_V_per_m2": 0.0}, "Ni": {"Vzz_1e21_V_per_m2": -1.33, "asymmetry": 0.0, "Vzz_axis": "along ⟨111⟩", "isotope": "61Ni", "quadrupole_coupling_size_MHz": 5.2, "highest_NQR_line_MHz": 2.6}, "Cd": {"Vzz_1e21_V_per_m2": 0.0}}}, "ground_state": {"method": "r²SCAN", "program": "our DFT code", "energy_above_hull_meV_per_atom": 12, "magnetic_order_without_4f_moments": "ferromagnetic"}, "notes_on_the_results": {"notes": ["Among the atoms of Ni, Vzz lies along 4 different directions.", "By Löwdin's projections, Ni's d orbitals hold 8.91 electrons, and dxy + dx²−y² − (dxz + dyz)/2 − dz² is +0.15, with z along the axis of Vzz. These counts move charge from anions to cations, so they compare only between sites with like neighbours, and to about 0.03 electron. A positive imbalance makes Vzz more positive, but uneven p orbitals, which aren't counted, often outweigh it.", "The remaining notes are on the crystal's structure and ground state.", "DFT often gives a metal weak moments, outside its 4f shells, that the real one lacks, so this one's may not be real."]}, "run_times": {"this_property": ["Our DFT code, r²SCAN single point with electric field gradients, 2 runs (6 atoms, spin-polarised): 56 s (13×13×13 k-mesh) and 2.0 min (16×16×16 k-mesh) on 4 vCPUs (AMD EPYC).", "Our DFT code, r²SCAN single point (6 atoms, 1,024 k-points, spin-polarised): 50 s on 4 vCPUs (AMD EPYC).", "Together these used 15 vCPU-minutes."]}}